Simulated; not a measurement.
{"formula": "K2BaNpO5", "space_group": "Immm", "property": "phonon spectrum", "method": {"name": "harmonic phonons by finite displacements in r²SCAN", "program": "Our DFT code for the forces and phonopy 4.13 for the interpolation, with our own scripts for the force constants and sums", "known_error": "In our tests of r²SCAN, 11 of 136 crystals with a measured structure had an imaginary mode, and in 7 crystals whose lowest mode was at 20i to 73i cm⁻¹, VASP's lay within 9 cm⁻¹ of it."}, "notes": ["The force constants are from frozen waves at 6 distinct wavevectors, on a superlattice that is at least 8 Å across.", "Its magnetic state has less symmetry than its space group, as has any distortion that comes with it, which can split modes, and where it makes two kinds of one named point, the softer is listed.", "The LO–TO splitting is from Born charges and ε∞ found by perturbation theory in our DFT code with PBEsol+U, on the crystal as relaxed in PBEsol+U, with a U of 4 eV on Np, so the longitudinal modes and the highest frequency are less sure than the rest.", "The optical frequencies at Γ are without the shift of the longitudinal modes.", "The zone's boundary is listed only where a wave doubles the cell.", "The dispersion's lines are in the reciprocal axes of the conventional cell, and run from Γ up to the wave that doubles the primitive cell. A point with * is interpolated, which is least sure for the lowest branches, and can make a real mode imaginary. At ζ = 0 the longitudinal modes have their shift for that direction. On a superlattice under 10 Å across, a low mode with * can be off by half or more, as one was in our test of HfVGe. The moments make some equivalent directions unlike. Each line is only one of those, and its indices don't say which.", "A negative frequency is an imaginary one.", "Wavevectors q are in the reciprocal axes of the conventional cell.", "The vibrations are calculated without spin–orbit coupling, which can shift them with such heavy atoms.", "We haven't tested the vibrations of any compound of Np, Pu, Am or Cm against measurement.", "The remaining notes are on the crystal's structure and ground state.", "A partly filled 5f shell has several states in r²SCAN, and a calculation can end in one that is up to 0.1 eV per atom above the lowest, with another gap and another ranking of the magnetic orders.", "The ground state's moments on neptunium are the spins alone, without the orbital moments that spin–orbit coupling brings. The real moments on neptunium, and their order, may be quite different, or they may vanish.", "r²SCAN puts the filled 5f levels of neptunium too high and the empty ones too low, so the real gap may be much wider than r²SCAN's, as it was by 1.5 to 2 eV in our tests of three dioxides.", "With spin–orbit coupling a gap in r²SCAN is usually too narrow, so it needn't be nearer the real one than the gap without.", "r²SCAN can choose the wrong magnetic order, or give one to a crystal that really has none."], "caution": "Some of these results are doubtful; see the notes after them.", "structure": {"cell": {"a": 4.262, "b": 6.047, "c": 12.705}, "sites": [["K", "4i", 0, 0, 0.2796], ["Ba", "2b", 0, 0.5, 0.5], ["Np", "2d", 0.5, 0, 0.5], ["O", "2c", 0.5, 0.5, 0], ["O", "8l", 0, 0.2593, 0.1103]], "relaxed_in": "r²SCAN", "starting_structure": "a calculated one from the Alexandria database"}, "values": {"has_imaginary_modes": true, "most_imaginary_frequency_cm-1": -113, "most_imaginary_at": "q = (1/2, 0, 1/2)", "highest_frequency_cm-1": 773, "optical_frequencies_at_gamma_cm-1": [33, 62, 69, 87, 102, 108, 111, 148, 170, 192, 194, 204, 211, 226, 247, 262, 282, 297, 366, 428, 533, 554, 568, 674], "highest_longitudinal_frequency_at_gamma_cm-1": 685, "frequencies_at_zone_boundary_cm-1": {"q = (1/2, 0, 1/2)": [-113, 33, 34, 71, 76, 77, 84, 92, 123, 125, 130, 131, 164, 174, 187, 230, 283, 285, 297, 327, 332, 336, 404, 483, 536, 587, 773], "q = (1/2, 1/2, 0)": [-67, 51, 60, 65, 78, 84, 98, 98, 122, 136, 146, 146, 148, 174, 176, 234, 256, 298, 308, 309, 327, 340, 426, 488, 533, 587, 771], "q = (0, 1/2, 1/2)": [23, 33, 53, 58, 101, 106, 106, 108, 124, 130, 133, 179, 183, 185, 195, 229, 240, 247, 251, 288, 325, 331, 514, 543, 554, 638, 669], "q = (0, 0, 1)": [27, 38, 41, 50, 62, 89, 91, 94, 95, 115, 147, 170, 189, 199, 203, 215, 228, 248, 264, 284, 301, 374, 409, 545, 554, 652, 683]}, "dispersion_cm-1": {"(ζ, 0, 0)": {"ζ = 0": [0, 0, 0, 62, 65, 69, 87, 108, 111, 128, 148, 170, 192, 194, 204, 211, 226, 262, 282, 289, 297, 366, 428, 533, 568, 674, 685], "ζ = 1/2*": [-113, 32, 33, 67, 76, 76, 92, 95, 121, 122, 130, 132, 160, 178, 186, 230, 284, 285, 297, 327, 331, 338, 404, 483, 536, 587, 773], "ζ = 1": [27, 38, 41, 50, 62, 89, 91, 94, 95, 115, 147, 170, 189, 199, 203, 215, 228, 248, 264, 284, 301, 374, 409, 545, 554, 652, 683]}, "(0, ζ, 0)": {"ζ = 0": [0, 0, 0, 33, 62, 69, 97, 102, 111, 148, 157, 170, 192, 194, 204, 211, 226, 247, 262, 297, 299, 366, 428, 554, 568, 650, 674], "ζ = 1/2*": [23, 32, 50, 61, 102, 102, 106, 108, 125, 131, 134, 179, 181, 185, 195, 229, 240, 247, 250, 286, 325, 335, 500, 554, 559, 635, 669], "ζ = 1": [27, 38, 41, 50, 62, 89, 91, 94, 95, 115, 147, 170, 189, 199, 203, 215, 228, 248, 264, 284, 301, 374, 409, 545, 554, 652, 683]}, "(0, 0, ζ)": {"ζ = 0": [0, 0, 0, 33, 62, 75, 87, 102, 108, 111, 148, 170, 194, 204, 211, 222, 226, 247, 263, 282, 313, 366, 428, 533, 554, 653, 674], "ζ = 1/2*": [21, 23, 34, 51, 56, 79, 88, 96, 104, 114, 148, 169, 192, 203, 212, 213, 227, 248, 264, 283, 307, 370, 418, 540, 554, 652, 679], "ζ = 1": [27, 38, 41, 50, 62, 89, 91, 94, 95, 115, 147, 170, 189, 199, 203, 215, 228, 248, 264, 284, 301, 374, 409, 545, 554, 652, 683]}}, "density_of_states": {"bin_width_cm-1": 40, "percent_of_modes": [3, 14, 15, 13, 10, 4, 7, 9, 6, 0, 2, 2, 2, 4, 3, 2, 1, 1, 1, 1], "percent_imaginary": 1.7}, "mean_frequency_cm-1": null, "zero_point_energy_meV_per_atom": null, "vibrational_entropy_J_per_K_mol_atoms": null, "isochoric_heat_capacity_J_per_K_mol_atoms": null}, "ground_state": {"method": "r²SCAN", "program": "our DFT code", "energy_above_hull_meV_per_atom": 11, "magnetic_order": "antiferromagnetic"}, "notes_on_the_results": {"notes": ["There are imaginary modes at 3 of the 6 wavevectors that were calculated. The lowest calculated mode is 113i cm⁻¹ at q = (1/2, 0, 1/2). It has 100% of its kinetic energy on O. O moves furthest. So the crystal would distort at 0 K, unless zero-point motion prevents it. Heat can make such a structure stable, which harmonic phonons can't show.", "The sums over the modes don't count as values, since they need every mode to be real. With every imaginary mode, which is 1.7% of all, taken as a real one of the same size, the sums over the zone give a mean frequency of 240 cm⁻¹, a zero-point energy of 44.7 meV per atom, and at 298 K an entropy of 30.6 and a heat capacity of 21.6 J/(K·mol of atoms). The lowest gap in the spectrum runs from 374 to 403 cm⁻¹.", "The forces are those of its calculated antiferromagnetic order at 0 K."]}, "run_times": {"this_property": ["Our DFT code, r²SCAN single point, 80 runs (spin-polarised): from 15 s (18 atoms, 96 k-points) to 5.6 min (36 atoms, 48 k-points) on 16 vCPUs, summing to 3.0 h.", "Our DFT code, PBEsol+U single point, 4 runs (18 atoms, 3×3×3 k-mesh, spin-polarised): from 10 s (light settings) to 18 s on 4 vCPUs (Intel Xeon), summing to 57 s.", "Our DFT code, PBEsol+U single point (18 atoms, 5×5×5 k-mesh, spin-polarised): 22 s on 16 vCPUs (Intel Xeon).", "Our DFT code, PBEsol+U search for the lowest filling of the orbitals, 2 runs (18 atoms, 8 k-points, spin-polarised, light settings): 7 to 11 s each on 4 vCPUs (Intel Xeon).", "Our DFT code, PBEsol+U relaxation (18 atoms, 3×3×3 k-mesh, spin-polarised, 6 steps): 61 s on 16 vCPUs (Intel Xeon).", "Our DFT code, PBEsol+U single point with band energies, 3 runs (18 atoms, 5×5×5 k-mesh, spin-polarised): from 14 s (bands at 17 k-points) to 36 s (bands at 80 k-points) on 16 vCPUs (Intel Xeon), summing to 73 s.", "Our DFT code, PBEsol+U DFPT permittivity and Born charges with their ground state (18 atoms, 60 k-points, spin-polarised): 5.7 min on 16 vCPUs (Intel Xeon).", "phonopy, phonon spectrum and thermal properties from given force constants (9 atoms): 3 s on 4 vCPUs (Intel Xeon).", "phonopy, phonon density of states from given force constants (9 atoms): 2 s on 4 vCPUs (Intel Xeon).", "phonopy, phonon dispersion from given force constants (9 atoms): 1 s on 4 vCPUs (Intel Xeon).", "Together these used 51 vCPU-hours."]}}